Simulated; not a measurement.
{"formula": "K2AlF5·H2O", "space_group": "Cmcm", "property": "band gap under pressure", "method": {"name": "r²SCAN, from cells of slightly less and more volume with the shape and atoms relaxed, at 0 K", "program": "dft", "known_error": "In our tests of r²SCAN on nine mostly stiff crystals without moments, the gap's dE/d ln V was on average 1.0 eV from the measured one and its dE/dP 7 meV per GPa, though a soft crystal's error per GPa can be many times that."}, "notes": ["The remaining notes are on the crystal's structure and ground state.", "The gap in r²SCAN is typically 20 to 30% too narrow, by our tests."], "values": {"gap_slope_with_pressure_meV_per_GPa": 181, "gap_slope_with_log_volume_eV": -3.88, "least_direct_gap_slope_with_log_volume_eV": -3.88, "hydrostatic_bulk_modulus_GPa": 21.4}, "structure": {"cell": {"a": 9.045, "b": 7.992, "c": 7.489}, "sites": [["K", "8g", 0.2161, 0.2809, 0.25], ["Al", "4a", 0, 0, 0], ["O", "4c", 0, 0.5315, 0.25], ["H", "8f", 0, 0.3938, 0.6474], ["F", "4c", 0, 0.0016, 0.25], ["F", "8e", 0.1967, 0, 0], ["F", "8f", 0, 0.2238, 0.5]], "relaxed_in": "r²SCAN", "starting_structure": "a measured one from the Crystallography Open Database"}, "ground_state": {"method": "r²SCAN", "program": "dft", "energy_above_hull_meV_per_atom": 0, "band_gap_eV": 7.12, "magnetic_order": "none"}, "notes_on_the_results": {"notes": ["With 2% less and more volume (steps of 0.02 in ln V), and the shape and atoms relaxed, the pressure changes by +0.48 and −0.38 GPa, which is a bulk modulus of 21.4 GPa. Each 1% of volume changes a by 0.86%, b by 0.00% and c by 0.14%.", "The r²SCAN gap changes by +77 meV when squeezed and by −78 meV when stretched, so dE/d ln V is −3.88 eV and dE/dP is 181.0 meV per GPa.", "The gap stays direct, so the least direct gap has nearly the same slope."]}, "run_times": {"this_property": ["r²SCAN relaxation in a fixed cell, 8 runs (22 atoms, 144 k-points): from 13 s (3 steps) to 24 s (6 steps) on 16 vCPUs (AMD EPYC), summing to 2.3 min.", "r²SCAN single point with band energies, 3 runs (22 atoms, 36 k-points, bands at 39 k-points): 7 to 11 s each on 16 vCPUs (AMD EPYC), summing to 25 s.", "Together these used 43 vCPU-minutes."]}}